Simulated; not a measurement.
{"formula": "Mg2ZnF6", "space_group": "Pnnm", "property": "Seebeck coefficient against doping and temperature", "of": {"carriers": "electrons"}, "method": {"name": "Boltzmann equation at a constant relaxation time, on r²SCAN's bands with spin–orbit coupling", "program": "The DFT code and BoltzTraP2 26.3.1", "known_error": "In our only tests with gaps over 1 eV in r²SCAN, on three oxides and TiCoSb, whose gaps reach 2.2 eV, it fell short of all 14 measured coefficients, typically by a third. Our checks add no k-points between the lines that a note describes, so a value can occasionally be off by several times what they show, above all where many bands cross near an edge, as in a supercell."}, "notes": ["Each mass is that of one parabolic band with as many electrons and the same conductivity or Seebeck coefficient.", "The values without an axis are for grains of all orientations side by side.", "While one sign of carrier conducts, the coefficient depends on how the relaxation time changes with energy, and not on its length. The second set of values has scattering in proportion to the density of states, which in doped crystals missed measurements by more, nearly always falling short, and sometimes had the wrong sign.", "The highest power factor is sought among the dopings of 10¹⁷ to 10²¹ per cm³ that give the coefficient the carriers' own sign, and leave the Fermi level within 0.5 eV of the gap.", "Doping only moves the Fermi level in the static crystal's bands, which is crude at 10²¹ per cm³. Phonon drag and polarons are left out, and whether the crystal can be so doped or so heated isn't calculated.", "The remaining notes are on the crystal's structure and ground state.", "The gap of a halide in r²SCAN is typically 25 to 35% too narrow, by our tests."], "structure": {"cell": {"a": 4.604, "b": 5.205, "c": 8.642}, "sites": [["Mg", "4e", 0, 0, 0.1838], ["Zn", "2c", 0, 0.5, 0], ["F", "4g", 0.2016, 0.1639, 0], ["F", "8h", 0.2352, 0.6731, 0.1721]], "relaxed_in": "r²SCAN", "starting_structure": "a calculated one from the Alexandria database"}, "values": {"net_doping_per_cm3": [1e+18, 1e+19, 1e+20, 1e+21], "seebeck_coefficient_microvolt_per_K": {"300 K": [-418, -226, -75, null], "600 K": [-508, -312, -134, null], "900 K": [-561, -364, -178, null]}, "seebeck_coefficient_with_scattering_by_density_of_states_microvolt_per_K": {"300 K": [-374, -185, -51, null], "600 K": [-462, -267, -98, null], "900 K": [-514, -317, -136, null]}, "seebeck_coefficient_by_axis_microvolt_per_K": {"a": {"300 K": [-418, -226, -75, null], "600 K": [-508, -312, -134, null], "900 K": [-561, -364, -178, null]}, "b": {"300 K": [null, null, -75, null], "600 K": [-508, -312, -134, null], "900 K": [-561, -364, -178, null]}, "c": {"300 K": [null, null, null, null], "600 K": [null, null, -134, null], "900 K": [-561, -364, -178, null]}}, "conductivity_over_relaxation_time_1e18_per_ohm_m_s": {"300 K": [null, null, 4.9, null], "600 K": [0.049, 0.49, 4.8, null], "900 K": [0.048, 0.48, 4.8, null]}, "conductivity_over_relaxation_time_by_axis_1e18_per_ohm_m_s": {"a": {"300 K": [0.047, 0.47, 4.6, null], "600 K": [0.046, 0.46, 4.5, null], "900 K": [0.045, 0.45, 4.4, null]}, "b": {"300 K": [null, null, 5.1, null], "600 K": [0.052, 0.52, 5.1, null], "900 K": [0.051, 0.51, 5.0, null]}, "c": {"300 K": [null, null, 5.0, null], "600 K": [null, null, 4.9, null], "900 K": [0.049, 0.49, 4.8, null]}}, "fermi_level_above_the_conduction_band_bottom_eV": {"300 K": [-0.06, 0.01, 0.14, null], "600 K": [-0.17, -0.05, 0.12, null], "900 K": [-0.31, -0.13, 0.09, null]}, "conductivity_mass_in_electron_masses": {"300 K": [null, null, 0.58, null], "600 K": [0.57, 0.57, 0.58, null], "900 K": [0.58, 0.58, 0.59, null]}, "seebeck_mass_in_electron_masses": {"300 K": [0.56, 0.56, 0.56, null], "600 K": [0.56, 0.56, 0.56, null], "900 K": [0.56, 0.56, 0.57, null]}, "highest_power_factor_over_relaxation_time_1e10_W_per_m_K2_s": {"300 K": null, "600 K": 8.7, "900 K": 16}, "doping_at_that_power_factor_per_cm3": {"300 K": null, "600 K": 1e+20, "900 K": 2e+20}, "seebeck_coefficient_at_that_power_factor_microvolt_per_K": {"300 K": null, "600 K": -132, "900 K": -132}, "gap_of_these_bands_eV": 6.14}, "ground_state": {"method": "r²SCAN", "program": "dft", "energy_above_hull_meV_per_atom": 45, "magnetic_order": "none"}, "notes_on_the_results": {"notes": ["The bands have a gap of 6.14 eV, against a gap of 6.14 eV without spin–orbit coupling.", "Within 0.3 eV of their bottom, the conduction bands have minima at Γ (one valley).", "The sums count the calculated bands' states within 1.2 eV of the band edges, with BoltzTraP2's limit on the Fermi function's argument (fd._FD_XMAX) set to 60. For the second set, our script finds the mean squared velocity at each energy in bins of 0.005 meV, on up to eight randomly shifted k-meshes.", "BoltzTraP2 interpolated the bands from 337 k-points that symmetry leaves distinct, and misses further points near the edges by about 1 meV. The crystal's lattice planes lie up to 8.6 Å apart, so each k-point near a band edge was put on a line of 12 across the zone, at right angles to those planes. As a check, the sums were repeated with lines of half as many, and with a Fourier series that is smoother from one line to the next, each time with other random shifts. That changes the given tables of Seebeck coefficients and conductivities by 5% or less, with a coefficient's size taken as at least 86 μV/K and at most 500. Any that it changes by over 5%, or doesn't give, is null, as is an axis's coefficient wherever its conductivity is. So is any mass or power factor that rests on one, or itself changes by over 10%, or whose best doping isn't settled.", "A Seebeck coefficient is also null where the Fermi level would lie over 0.5 eV beyond the gap, which wasn't calculated."]}, "run_times": {"this_property": ["r²SCAN+SOC single point with band energies, 3 runs (18 atoms, 48 k-points): from 17 s (bands at 29 k-points) to 28 s (bands at 42 k-points) on 16 vCPUs (Intel Xeon), summing to 71 s.", "r²SCAN+SOC single point with band energies (18 atoms, 48 k-points, bands at 230 k-points): 2.5 min on 16 vCPUs (Intel Xeon).", "BoltzTraP2, band interpolation and Boltzmann transport, 3 runs (18 atoms, 10 bands): from 13 s (225 irreducible k-points) to 18 s (337 irreducible k-points) on 4 vCPUs (AMD EPYC), summing to 48 s.", "BoltzTraP2, band interpolation and search for valleys (18 atoms, 10 bands, 113 irreducible k-points): 2 s on 4 vCPUs (Intel Xeon).", "Together these used 63 vCPU-minutes."]}}